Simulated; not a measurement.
{"formula": "PbZrO3", "space_group": "Pnma", "property": "lattice thermal conductivity", "of": {"temperature_K": 300}, "method": {"name": "harmonic phonons by finite displacements in r²SCAN", "program": "Our DFT code for the forces and phonopy 4.13 for the interpolation, with our own scripts for the force constants and sums", "known_error": "In our tests of r²SCAN, 11 of 136 crystals with a measured structure had an imaginary mode, and in 7 crystals whose lowest mode was at 20i to 73i cm⁻¹, VASP's lay within 9 cm⁻¹ of it."}, "notes": ["Wavevectors q are in the reciprocal axes of the conventional cell.", "The vibrations are calculated without spin–orbit coupling, which can shift them with such heavy atoms.", "The remaining notes are on the crystal's structure and ground state.", "The gap in r²SCAN is typically 20 to 30% too narrow, by our tests.", "With spin–orbit coupling a gap in r²SCAN is usually too narrow, so it needn't be nearer the real one than the gap without."], "caution": "Some of these results are doubtful; see the notes after them.", "structure": {"cell": {"a": 5.853, "b": 8.255, "c": 5.847}, "sites": [["Pb", "4c", 0.0132, 0.25, 0.4924], ["Zr", "4a", 0, 0, 0], ["O", "4c", 0.4916, 0.25, 0.5703], ["O", "8d", 0.2177, 0.5379, 0.7173]], "relaxed_in": "r²SCAN", "starting_structure": "a calculated one from the Materials Project"}, "values": {"conductivity_W_per_m_K": null}, "ground_state": {"method": "r²SCAN", "program": "our DFT code", "energy_above_hull_meV_per_atom": 46, "magnetic_order": "none"}, "notes_on_the_results": {"notes": ["No conductivity was calculated, since the Boltzmann equation needs every phonon to be real.", "There are imaginary modes at 3 of the 8 wavevectors that were calculated. The lowest calculated mode is 53i cm⁻¹ at q = (0, 0, 1/2). It has 62% of its kinetic energy on Pb and 37% on O. O moves furthest. So the crystal would distort at 0 K, unless zero-point motion prevents it. Heat can make such a structure stable, which harmonic phonons can't show.", "The remaining notes are on the crystal's structure and ground state.", "Another structure of this formula, a measured one (COD 2003071) in space group Pbam, lies 12 meV per atom below the crystal."]}, "run_times": {"this_property": ["Our DFT code, r²SCAN single point (20 atoms, 64 k-points): 21 s on 4 vCPUs (AMD EPYC).", "Our DFT code, r²SCAN single point, 80 runs: from 10 s (20 atoms, 64 k-points) to 80 s (40 atoms, 32 k-points) on 16 vCPUs, summing to 31 min.", "Our DFT code, r²SCAN DFPT permittivity and Born charges with their ground state (20 atoms, 36 k-points, further k-points of its own for the field's response): 34 s on 16 vCPUs (AMD EPYC).", "phonopy, phonon spectrum and thermal properties from given force constants (20 atoms): 8 s on 4 vCPUs (Intel Xeon).", "phonopy, phonon density of states from given force constants (20 atoms): 2 s on 4 vCPUs (Intel Xeon).", "Together these used 8.5 vCPU-hours."]}}